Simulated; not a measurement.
{"formula": "Ca2Mn2Si4O11(OH)4·2H2O", "space_group": "C2", "property": "infrared spectrum", "method": {"name": "r²SCAN+U (U = 1.7 eV on Mn), from the harmonic vibrations at Γ and the Born charges, with those charges from Berry phases, and with the electronic permittivity in HSE06", "program": "dft", "known_error": "In our tests of r²SCAN on 200 measured infrared and Raman lines of 41 crystals, half of the frequencies were within 1.6% and nine in ten within 7%, soft ones worst, but no intensity was compared with a measurement; none of those tests was on a magnet."}, "notes": ["In our tests HSE06's electronic permittivity was 5% below the measured one in MnO, and 7 to 25% below PBEsol+U's in four oxides.", "By symmetry, the optical modes are 48A + 48B, seen in both Raman and infrared spectra.", "Only a few kinds of bond are examined in naming a mode's motion, so it may also stretch others.", "The lines are at their harmonic, transverse frequencies. Stability away from Γ wasn't calculated. Intensities are areas, averaged over directions and for a mole of the formula as it's written. A relative one has the largest as 100. Brackets give the direction of the field that is absorbed. Only the main shares of the kinetic energy are given.", "Harmonic stretches of bonds to H lie several per cent above the real ones.", "The remaining notes are on the crystal's structure and ground state.", "In our tests on oxides, the gap in r²SCAN with a U missed measured ones by 0.5 eV on average, and was about as often too wide as too narrow.", "r²SCAN+U can choose the wrong magnetic order, or give one to a crystal that really has none."], "caution": "The crystal's structure or ground state is in some doubt; see the notes after the results.", "values": {"infrared_active_lines": 96, "strongest_line_cm-1": 3021, "its_intensity_km_per_mol": 7053, "total_intensity_km_per_mol": 31220, "highest_polar_longitudinal_frequency_cm-1": 3757, "lines": [{"frequency_cm-1": 91, "symmetry": "A (∥ b)", "relative_intensity": 0, "raman_active": true, "kinetic_energy": "O 92%", "motion": "bends H₂Si₄O₁₃ groups"}, {"frequency_cm-1": 92, "symmetry": "B (⊥ b)", "relative_intensity": 0, "raman_active": true, "kinetic_energy": "O 63%, Si 18%"}, {"frequency_cm-1": 99, "symmetry": "B (⊥ b)", "relative_intensity": 0, "raman_active": true, "kinetic_energy": "O 62%, Si 17%"}, {"frequency_cm-1": 100, "symmetry": "A (∥ b)", "relative_intensity": 0, "raman_active": true, "kinetic_energy": "O 43%, Ca 35%"}, {"frequency_cm-1": 110, "symmetry": "A (∥ b)", "relative_intensity": 0, "raman_active": true, "kinetic_energy": "O 46%, Mn 23%, Ca 19%"}, {"frequency_cm-1": 127, "symmetry": "A (∥ b)", "relative_intensity": 0, "raman_active": true, "kinetic_energy": "O 50%, Mn 35%"}, {"frequency_cm-1": 139, "symmetry": "B (⊥ b)", "relative_intensity": 0, "raman_active": true, "kinetic_energy": "O 76%", "motion": "shifts H₂O groups"}, {"frequency_cm-1": 140, "symmetry": "A (∥ b)", "relative_intensity": 0, "raman_active": true, "kinetic_energy": "O 83%", "motion": "shifts H₂O groups"}, {"frequency_cm-1": 147, "symmetry": "B (⊥ b)", "relative_intensity": 3, "raman_active": true, "kinetic_energy": "Ca 52%, O 34%"}, {"frequency_cm-1": 160, "symmetry": "A (∥ b)", "relative_intensity": 0, "raman_active": true, "kinetic_energy": "O 67%, Mn 17%", "motion": "bends H₂Si₄O₁₃ groups"}, {"frequency_cm-1": 172, "symmetry": "B (⊥ b)", "relative_intensity": 0, "raman_active": true, "kinetic_energy": "O 68%"}, {"frequency_cm-1": 180, "symmetry": "B (⊥ b)", "relative_intensity": 1, "raman_active": true, "kinetic_energy": "O 65%"}, {"frequency_cm-1": 187, "symmetry": "A (∥ b)", "relative_intensity": 0, "raman_active": true, "kinetic_energy": "Ca 48%, O 43%"}, {"frequency_cm-1": 190, "symmetry": "B (⊥ b)", "relative_intensity": 4, "raman_active": true, "kinetic_energy": "Ca 49%, O 39%"}, {"frequency_cm-1": 193, "symmetry": "A (∥ b)", "relative_intensity": 0, "raman_active": true, "kinetic_energy": "O 75%, Si 20%", "motion": "bends H₂Si₄O₁₃ groups"}, {"frequency_cm-1": 200, "symmetry": "A (∥ b)", "relative_intensity": 0, "raman_active": true, "kinetic_energy": "Mn 35%, Ca 31%, O 25%"}, {"frequency_cm-1": 210, "symmetry": "A (∥ b)", "relative_intensity": 0, "raman_active": true, "kinetic_energy": "O 59%, Ca 19%"}, {"frequency_cm-1": 214, "symmetry": "B (⊥ b)", "relative_intensity": 0, "raman_active": true, "kinetic_energy": "O 81%"}, {"frequency_cm-1": 219, "symmetry": "B (⊥ b)", "relative_intensity": 0, "raman_active": true, "kinetic_energy": "O 44%, Ca 40%"}, {"frequency_cm-1": 223, "symmetry": "A (∥ b)", "relative_intensity": 0, "raman_active": true, "kinetic_energy": "O 58%, Ca 18%"}, {"frequency_cm-1": 229, "symmetry": "A (∥ b)", "relative_intensity": 0, "raman_active": true, "kinetic_energy": "Ca 42%, O 41%"}, {"frequency_cm-1": 242, "symmetry": "B (⊥ b)", "relative_intensity": 0, "raman_active": true, "kinetic_energy": "O 90%"}, {"frequency_cm-1": 250, "symmetry": "B (⊥ b)", "relative_intensity": 3, "raman_active": true, "kinetic_energy": "O 73%, Mn 16%", "motion": "bends H₂Si₄O₁₃ groups"}, {"frequency_cm-1": 254, "symmetry": "A (∥ b)", "relative_intensity": 2, "raman_active": true, "kinetic_energy": "O 57%, Mn 32%", "motion": "bends H₂Si₄O₁₃ groups"}, {"frequency_cm-1": 259, "symmetry": "B (⊥ b)", "relative_intensity": 2, "raman_active": true, "kinetic_energy": "O 75%"}, {"frequency_cm-1": 270, "symmetry": "B (⊥ b)", "relative_intensity": 0, "raman_active": true, "kinetic_energy": "O 58%, Ca 22%, Si 19%"}, {"frequency_cm-1": 271, "symmetry": "A (∥ b)", "relative_intensity": 0, "raman_active": true, "kinetic_energy": "O 77%"}, {"frequency_cm-1": 286, "symmetry": "A (∥ b)", "relative_intensity": 0, "raman_active": true, "kinetic_energy": "O 61%, Si 18%, Ca 17%", "motion": "bends H₂Si₄O₁₃ groups"}, {"frequency_cm-1": 289, "symmetry": "A (∥ b)", "relative_intensity": 7, "raman_active": true, "kinetic_energy": "O 52%, Mn 22%"}, {"frequency_cm-1": 290, "symmetry": "B (⊥ b)", "relative_intensity": 4, "raman_active": true, "kinetic_energy": "Mn 60%, O 29%"}, {"frequency_cm-1": 308, "symmetry": "B (⊥ b)", "relative_intensity": 0, "raman_active": true, "kinetic_energy": "O 71%"}, {"frequency_cm-1": 314, "symmetry": "A (∥ b)", "relative_intensity": 0, "raman_active": true, "kinetic_energy": "O 79%", "motion": "bends H₂Si₄O₁₃ groups"}, {"frequency_cm-1": 330, "symmetry": "B (⊥ b)", "relative_intensity": 2, "raman_active": true, "kinetic_energy": "O 87%", "motion": "bends H₂Si₄O₁₃ groups"}, {"frequency_cm-1": 346, "symmetry": "B (⊥ b)", "relative_intensity": 0, "raman_active": true, "kinetic_energy": "O 75%"}, {"frequency_cm-1": 352, "symmetry": "A (∥ b)", "relative_intensity": 2, "raman_active": true, "kinetic_energy": "O 86%", "motion": "bends H₂Si₄O₁₃ groups"}, {"frequency_cm-1": 358, "symmetry": "B (⊥ b)", "relative_intensity": 1, "raman_active": true, "kinetic_energy": "O 77%, Si 15%", "motion": "bends H₂Si₄O₁₃ groups"}, {"frequency_cm-1": 359, "symmetry": "A (∥ b)", "relative_intensity": 1, "raman_active": true, "kinetic_energy": "O 84%"}, {"frequency_cm-1": 370, "symmetry": "A (∥ b)", "relative_intensity": 0, "raman_active": true, "kinetic_energy": "O 86%", "motion": "bends H₂Si₄O₁₃ groups"}, {"frequency_cm-1": 371, "symmetry": "B (⊥ b)", "relative_intensity": 0, "raman_active": true, "kinetic_energy": "O 82%", "motion": "bends H₂Si₄O₁₃ groups"}, {"frequency_cm-1": 383, "symmetry": "B (⊥ b)", "relative_intensity": 0, "raman_active": true, "kinetic_energy": "O 78%", "motion": "bends H₂Si₄O₁₃ groups"}, {"frequency_cm-1": 405, "symmetry": "B (⊥ b)", "relative_intensity": 6, "raman_active": true, "kinetic_energy": "O 74%, Si 17%", "motion": "bends H₂Si₄O₁₃ groups"}, {"frequency_cm-1": 406, "symmetry": "A (∥ b)", "relative_intensity": 1, "raman_active": true, "kinetic_energy": "O 78%, Si 16%", "motion": "bends H₂Si₄O₁₃ groups"}, {"frequency_cm-1": 412, "symmetry": "B (⊥ b)", "relative_intensity": 6, "raman_active": true, "kinetic_energy": "O 67%, Si 24%", "motion": "bends H₂Si₄O₁₃ groups"}, {"frequency_cm-1": 421, "symmetry": "A (∥ b)", "relative_intensity": 4, "raman_active": true, "kinetic_energy": "O 87%", "motion": "bends H₂Si₄O₁₃ groups"}, {"frequency_cm-1": 428, "symmetry": "A (∥ b)", "relative_intensity": 2, "raman_active": true, "kinetic_energy": "O 68%, Si 23%", "motion": "bends H₂Si₄O₁₃ groups"}, {"frequency_cm-1": 437, "symmetry": "B (⊥ b)", "relative_intensity": 5, "raman_active": true, "kinetic_energy": "O 41%, Si 27%, Mn 19%", "motion": "bends H₂Si₄O₁₃ groups"}, {"frequency_cm-1": 459, "symmetry": "B (⊥ b)", "relative_intensity": 2, "raman_active": true, "kinetic_energy": "O 67%, H 19%"}, {"frequency_cm-1": 474, "symmetry": "A (∥ b)", "relative_intensity": 0, "raman_active": true, "kinetic_energy": "O 57%, H 29%"}, {"frequency_cm-1": 478, "symmetry": "A (∥ b)", "relative_intensity": 0, "raman_active": true, "kinetic_energy": "O 68%, H 22%"}, {"frequency_cm-1": 483, "symmetry": "B (⊥ b)", "relative_intensity": 14, "raman_active": true, "kinetic_energy": "O 53%, Si 31%", "motion": "bends H₂Si₄O₁₃ groups"}, {"frequency_cm-1": 502, "symmetry": "A (∥ b)", "relative_intensity": 4, "raman_active": true, "kinetic_energy": "O 52%, H 27%, Si 19%", "motion": "bends H₂Si₄O₁₃ groups"}, {"frequency_cm-1": 513, "symmetry": "B (⊥ b)", "relative_intensity": 0, "raman_active": true, "kinetic_energy": "H 50%, O 44%"}, {"frequency_cm-1": 525, "symmetry": "A (∥ b)", "relative_intensity": 5, "raman_active": true, "kinetic_energy": "O 66%, Mn 23%", "motion": "shifts OH groups"}, {"frequency_cm-1": 542, "symmetry": "B (⊥ b)", "relative_intensity": 2, "raman_active": true, "kinetic_energy": "O 55%, Mn 30%", "motion": "stretches Mn–O"}, {"frequency_cm-1": 552, "symmetry": "B (⊥ b)", "relative_intensity": 1, "raman_active": true, "kinetic_energy": "O 63%, H 20%", "motion": "bends H₂Si₄O₁₃ groups"}, {"frequency_cm-1": 563, "symmetry": "A (∥ b)", "relative_intensity": 0, "raman_active": true, "kinetic_energy": "O 89%", "motion": "bends H₂Si₄O₁₃ groups"}, {"frequency_cm-1": 575, "symmetry": "A (∥ b)", "relative_intensity": 5, "raman_active": true, "kinetic_energy": "H 43%, O 37%", "motion": "stretches Mn–O"}, {"frequency_cm-1": 585, "symmetry": "B (⊥ b)", "relative_intensity": 4, "raman_active": true, "kinetic_energy": "O 74%", "motion": "bends H₂Si₄O₁₃ groups"}, {"frequency_cm-1": 601, "symmetry": "B (⊥ b)", "relative_intensity": 2, "raman_active": true, "kinetic_energy": "H 63%, O 31%", "motion": "turns H₂O groups"}, {"frequency_cm-1": 607, "symmetry": "A (∥ b)", "relative_intensity": 0, "raman_active": true, "kinetic_energy": "H 47%, O 39%"}, {"frequency_cm-1": 645, "symmetry": "A (∥ b)", "relative_intensity": 0, "raman_active": true, "kinetic_energy": "O 42%, H 36%, Si 22%"}, {"frequency_cm-1": 649, "symmetry": "A (∥ b)", "relative_intensity": 0, "raman_active": true, "kinetic_energy": "H 49%, O 36%"}, {"frequency_cm-1": 682, "symmetry": "B (⊥ b)", "relative_intensity": 4, "raman_active": true, "kinetic_energy": "H 56%, O 28%"}, {"frequency_cm-1": 691, "symmetry": "B (⊥ b)", "relative_intensity": 1, "raman_active": true, "kinetic_energy": "O 47%, Si 32%, H 18%", "motion": "stretches Si–O symmetrically"}, {"frequency_cm-1": 723, "symmetry": "A (∥ b)", "relative_intensity": 0, "raman_active": true, "kinetic_energy": "Si 65%, O 31%", "motion": "stretches Si–O"}, {"frequency_cm-1": 824, "symmetry": "A (∥ b)", "relative_intensity": 0, "raman_active": true, "kinetic_energy": "H 84%", "motion": "bends H₂Si₄O₁₃ groups"}, {"frequency_cm-1": 825, "symmetry": "B (⊥ b)", "relative_intensity": 3, "raman_active": true, "kinetic_energy": "H 82%, O 15%"}, {"frequency_cm-1": 831, "symmetry": "B (⊥ b)", "relative_intensity": 2, "raman_active": true, "kinetic_energy": "O 62%, Si 28%", "motion": "stretches Si–O"}, {"frequency_cm-1": 859, "symmetry": "A (∥ b)", "relative_intensity": 6, "raman_active": true, "kinetic_energy": "O 46%, Si 38%, H 16%", "motion": "stretches Si–O antisymmetrically"}, {"frequency_cm-1": 881, "symmetry": "B (⊥ b)", "relative_intensity": 23, "raman_active": true, "kinetic_energy": "O 74%, Si 18%", "motion": "stretches Si–O"}, {"frequency_cm-1": 885, "symmetry": "A (∥ b)", "relative_intensity": 0, "raman_active": true, "kinetic_energy": "H 83%", "motion": "turns H₂O groups"}, {"frequency_cm-1": 899, "symmetry": "B (⊥ b)", "relative_intensity": 7, "raman_active": true, "kinetic_energy": "H 87%"}, {"frequency_cm-1": 903, "symmetry": "A (∥ b)", "relative_intensity": 4, "raman_active": true, "kinetic_energy": "O 76%, Si 23%", "motion": "stretches Si–O"}, {"frequency_cm-1": 916, "symmetry": "A (∥ b)", "relative_intensity": 21, "raman_active": true, "kinetic_energy": "O 59%, Si 41%", "motion": "stretches Si–O antisymmetrically"}, {"frequency_cm-1": 932, "symmetry": "B (⊥ b)", "relative_intensity": 0, "raman_active": true, "kinetic_energy": "O 59%, Si 40%", "motion": "stretches Si–O antisymmetrically"}, {"frequency_cm-1": 940, "symmetry": "B (⊥ b)", "relative_intensity": 32, "raman_active": true, "kinetic_energy": "O 59%, Si 40%", "motion": "stretches Si–O antisymmetrically"}, {"frequency_cm-1": 953, "symmetry": "A (∥ b)", "relative_intensity": 0, "raman_active": true, "kinetic_energy": "O 58%, Si 42%", "motion": "stretches Si–O antisymmetrically"}, {"frequency_cm-1": 963, "symmetry": "B (⊥ b)", "relative_intensity": 11, "raman_active": true, "kinetic_energy": "O 65%, Si 32%", "motion": "stretches Si–O antisymmetrically"}, {"frequency_cm-1": 976, "symmetry": "A (∥ b)", "relative_intensity": 6, "raman_active": true, "kinetic_energy": "O 55%, Si 42%", "motion": "stretches Si–O"}, {"frequency_cm-1": 986, "symmetry": "B (⊥ b)", "relative_intensity": 7, "raman_active": true, "kinetic_energy": "O 68%, Si 31%", "motion": "stretches Si–O"}, {"frequency_cm-1": 1018, "symmetry": "A (∥ b)", "relative_intensity": 0, "raman_active": true, "kinetic_energy": "O 73%, Si 24%", "motion": "stretches Si–O antisymmetrically"}, {"frequency_cm-1": 1033, "symmetry": "B (⊥ b)", "relative_intensity": 0, "raman_active": true, "kinetic_energy": "H 93%", "motion": "turns OH groups"}, {"frequency_cm-1": 1040, "symmetry": "A (∥ b)", "relative_intensity": 3, "raman_active": true, "kinetic_energy": "H 91%", "motion": "turns OH groups"}, {"frequency_cm-1": 1172, "symmetry": "B (⊥ b)", "relative_intensity": 12, "raman_active": true, "kinetic_energy": "O 81%, Si 18%", "motion": "stretches Si–O antisymmetrically"}, {"frequency_cm-1": 1245, "symmetry": "A (∥ b)", "relative_intensity": 2, "raman_active": true, "kinetic_energy": "H 94%", "motion": "bends H₂Si₄O₁₃ groups"}, {"frequency_cm-1": 1283, "symmetry": "B (⊥ b)", "relative_intensity": 2, "raman_active": true, "kinetic_energy": "H 92%", "motion": "bends H₂Si₄O₁₃ groups"}, {"frequency_cm-1": 1663, "symmetry": "B (⊥ b)", "relative_intensity": 10, "raman_active": true, "kinetic_energy": "H 93%", "motion": "bends H₂O groups"}, {"frequency_cm-1": 1668, "symmetry": "A (∥ b)", "relative_intensity": 0, "raman_active": true, "kinetic_energy": "H 93%", "motion": "bends H₂O groups"}, {"frequency_cm-1": 2950, "symmetry": "A (∥ b)", "relative_intensity": 13, "raman_active": true, "kinetic_energy": "H 93%", "motion": "stretches O–H"}, {"frequency_cm-1": 3021, "symmetry": "B (⊥ b)", "relative_intensity": 100, "raman_active": true, "kinetic_energy": "H 93%", "motion": "stretches O–H"}, {"frequency_cm-1": 3126, "symmetry": "B (⊥ b)", "relative_intensity": 35, "raman_active": true, "kinetic_energy": "H 94%", "motion": "stretches O–H"}, {"frequency_cm-1": 3128, "symmetry": "A (∥ b)", "relative_intensity": 8, "raman_active": true, "kinetic_energy": "H 94%", "motion": "stretches O–H"}, {"frequency_cm-1": 3578, "symmetry": "B (⊥ b)", "relative_intensity": 20, "raman_active": true, "kinetic_energy": "H 94%", "motion": "stretches O–H"}, {"frequency_cm-1": 3586, "symmetry": "A (∥ b)", "relative_intensity": 0, "raman_active": true, "kinetic_energy": "H 94%", "motion": "stretches O–H"}, {"frequency_cm-1": 3754, "symmetry": "B (⊥ b)", "relative_intensity": 0, "raman_active": true, "kinetic_energy": "H 94%", "motion": "stretches O–H"}, {"frequency_cm-1": 3754, "symmetry": "A (∥ b)", "relative_intensity": 6, "raman_active": true, "kinetic_energy": "H 94%", "motion": "stretches O–H"}]}, "structure": {"cell": {"a": 9.089, "b": 6.194, "c": 11.987, "beta": 90.89}, "sites": [["Ca", "4c", 0.2006, 0, 0.7538], ["Mn", "4c", 0.2489, 0.7571, 0.4984], ["H", "4c", 0.1148, 0.01, 0.3747], ["H", "4c", 0.0869, 0.8563, 0.1875], ["H", "4c", 0.1283, 0.095, 0.1743], ["H", "4c", 0.2199, 0.253, 0.9817], ["Si", "4c", 0.0348, 0.5069, 0.6522], ["Si", "4c", 0.1054, 0.5244, 0.8951], ["O", "2a", 0, 0.5618, 0], ["O", "4c", 0.0088, 0.5161, 0.2124], ["O", "4c", 0.0601, -0.0026, 0.2148], ["O", "4c", 0.1273, 0.5027, 0.4046], ["O", "4c", 0.1282, 0.7249, 0.629], ["O", "4c", 0.1393, 0.009, 0.4541], ["O", "4c", 0.1324, 0.2906, 0.6347], ["O", "4c", 0.1853, 0.2844, 0.9035], ["O", "4c", 0.2237, 0.7144, 0.8852]], "relaxed_in": "r²SCAN+U (U = 1.7 eV on Mn)", "starting_structure": "a calculated one from the Materials Project"}, "ground_state": {"method": "r²SCAN+U", "program": "dft", "energy_above_hull_meV_per_atom": 15, "magnetic_order": "ferromagnetic", "kind_of_order_is_decided_in_this_method": false}, "notes_on_the_results": {"notes": ["The Born charges, as means over directions and each element's atoms, are 2.44 for Ca, 2.89 for Mn, 0.61 for H, 3.29 for Si and −1.69 for O. A line's dipole needn't follow from the mean Born charges, since their principal values run from 2.10 to 3.90 for Mn, from 0.19 to 1.85 for H and from −3.63 to −0.52 for O.", "The remaining notes are on the crystal's structure and ground state.", "The magnetic order is undecided, since the lowest states are too close to rank with confidence.", "The gap depends on the order: in r²SCAN+U and on the same k-points, another state, with opposed spins and no net moment, has a gap that is 0.15 eV wider."]}, "run_times": {"this_property": ["r²SCAN+U finite-difference Γ-point phonons with their ground state (33 atoms, 50 k-points, spin-polarised): 23 min on 16 vCPUs (AMD EPYC).", "r²SCAN+U single point with Berry-phase polarisation, 101 runs (33 atoms, 108 k-points, spin-polarised): 27 to 68 s each on 16 vCPUs, summing to 73 min.", "HSE06 single point (33 atoms, 16 k-points, spin-polarised): 3.3 min on 16 vCPUs (AMD EPYC).", "HSE06 DFPT permittivity and Born charges with their ground state (33 atoms, 16 k-points, further k-points of its own for the field's response, spin-polarised): 5.0 min on 32 vCPUs (AMD EPYC).", "Together these used 29 vCPU-hours."]}}